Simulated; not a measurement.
{"formula": "C20H20N4O18Tb2", "space_group": "P-1", "property": "orbital make-up of the electronic states", "method": {"name": "r²SCAN+rVV10, with Löwdin's projections of the states", "program": "our DFT code", "known_error": "In our tests on 61 crystals, our DFT code and VASP agreed within 0.05 eV on a centre and 1 point on a share nine times in ten, but another choice of orbitals often changes a share by 10 to 60% of itself, and typically moves a centre by 0.1 eV, or by 0.3 for an early metal's d and 0.7 for a metal's p."}, "notes": ["Our DFT code projects the states on free atoms' orbitals, made orthogonal by Löwdin's method, and our own script averages over energy, so counts and shares are approximate.", "A shell's centre is the mean energy of the middle 80% of its filled states, over all its element's atoms, and its marks are the means around their 10% and 90% points. Its count includes its share of the bonds, so a formally empty shell has one too.", "Energies are from the valence-band top, and states are counted down to −12 eV. A shell may have gaps between its marks, so its centre is a mean and needn't be a level. Weight in a distant band can pull a mark far out, and the centre too.", "The shares of the highest filled and the lowest empty state are means over any states that are degenerate with them. Those within 0.3 eV can differ, since a flatter band nearby can outweigh that state.", "The rest of the states lies in shells that aren't named, such as most elements' outer s, or in no orbital, as between the atoms. Most metals' empty p shells aren't projected on, so their neighbours' counts and shares take in part of that weight.", "The d shell of Tb is wide enough to take in part of the neighbours' states, so its weight in the filled states can be too high.", "The remaining notes are on the crystal's structure and ground state.", "Tb is calculated as trivalent, with its 4f electrons held in the core, so their moment and levels are left out. Its PAW file is pslibrary's, regenerated with an added f projector that was set by agreement with VASP.", "Tb's filled 4f level can really lie above the anions' bands, and narrow the gap greatly.", "The gap in r²SCAN+rVV10 is usually too narrow, unless a real 4f level lies inside it."], "caution": "Some of these results are doubtful; see the notes after them.", "structure": {"cell": {"a": 6.427, "b": 9.505, "c": 10.811, "alpha": 100.7, "beta": 106.96, "gamma": 104.22}, "sites": [["N", "2i", 0.1675, 0.4072, 0.389], ["N", "2i", 0.2789, 0.6053, 0.3137], ["H", "2i", 0.0768, 0.1387, 0.0859], ["H", "2i", 0.1078, 0.3834, 0.181], ["H", "2i", 0.0911, 0.2974, 0.386], ["H", "2i", -0.0767, 0.3306, 0.8165], ["H", "2i", 0.178, 0.4291, 0.8841], ["H", "2i", 0.1865, 0.88, 0.9696], ["H", "2i", 0.2499, 0.4511, 0.6729], ["H", "2i", 0.4395, 0.661, 0.2177], ["H", "2i", 0.4226, 0.6508, 0.0642], ["H", "2i", 0.5109, 0.8943, 0.5026], ["Tb", "2i", 0.1701, 0.1106, 0.813], ["C", "2i", 0.0208, 0.0827, 0.4979], ["C", "2i", 0.1784, 0.4575, 0.2821], ["C", "2i", 0.2675, 0.5309, 0.5004], ["C", "2i", 0.3024, 0.5468, 0.6355], ["C", "2i", 0.3391, 0.6548, 0.4514], ["C", "2i", 0.4077, 0.0269, 0.2312], ["C", "2i", 0.4143, 0.6916, 0.7226], ["C", "2i", 0.4543, 0.7987, 0.5395], ["C", "2i", 0.4653, 0.7091, 0.8691], ["C", "2i", 0.4894, 0.8166, 0.6752], ["O", "2i", 0.0284, 0.8964, 0.6172], ["O", "2i", 0.0703, 0.3339, 0.8789], ["O", "2i", 0.0679, 0.894, 0.898], ["O", "2i", 0.1001, 0.1815, 0.6085], ["O", "2i", 0.2157, 0.9474, 0.2265], ["O", "2i", 0.3181, 0.6312, 0.9049], ["O", "2i", 0.3409, 0.1981, 0.0495], ["O", "2i", 0.4811, 0.0204, 0.8365], ["O", "2i", 0.4699, 0.3253, 0.8417]], "relaxed_in": "r²SCAN+rVV10", "starting_structure": "a measured one from the Crystallography Open Database"}, "values": {"filled_shells": {"N 2p": {"electrons_per_atom": 3.7, "centre_eV": -5.1, "lower_mark_eV": -10.4, "upper_mark_eV": -1.2}, "H 1s": {"electrons_per_atom": 0.5, "centre_eV": -7.04, "lower_mark_eV": -9.9, "upper_mark_eV": -4.0}, "Tb 5d": {"electrons_per_atom": 1.2, "centre_eV": -4.65, "lower_mark_eV": -8.1, "upper_mark_eV": -1.8}, "C 2p": {"electrons_per_atom": 2.4, "centre_eV": -5.36, "lower_mark_eV": -10.2, "upper_mark_eV": -0.9}, "O 2p": {"electrons_per_atom": 4.8, "centre_eV": -3.9, "lower_mark_eV": -7.9, "upper_mark_eV": -1.3}}, "shares_within_0.3_eV_of_the_valence_band_top_percent": {"C 2p": 67, "N 2p": 17, "O 2p": 15, "the rest": 1}, "shares_within_0.3_eV_of_the_conduction_band_bottom_percent": {"C 2p": 48, "O 2p": 43, "Tb 5d": 4, "the rest": 4}, "shares_of_the_highest_filled_state_percent": {"C 2p": 60, "N 2p": 24, "O 2p": 14, "the rest": 1}, "shares_of_the_lowest_empty_state_percent": {"C 2p": 48, "O 2p": 41, "Tb 5d": 5, "H 1s": 1, "the rest": 5}}, "ground_state": {"method": "r²SCAN+rVV10", "program": "our DFT code", "energy_above_hull_meV_per_atom": 126, "magnetic_order_without_4f_moments": "none"}, "notes_on_the_results": {"notes": ["What a shell has below the lowest energy that is counted, as in the 2s bands of N, O and F, is left out, so its count can be short. That limit may run through a band here, so the marks and centres of N 2p and C 2p may depend on it.", "The remaining notes are on the crystal's structure and ground state.", "Its volume ends 5% smaller than in the measured structure from which it began. The calculation leaves out thermal and zero-point expansion."]}, "run_times": {"this_property": ["Our DFT code, r²SCAN+rVV10 single point with density of states (64 atoms, 45 k-points, 420-point k-mesh for the density of states): 3.3 min on 16 vCPUs (AMD EPYC)."]}}